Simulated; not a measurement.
{"formula": "Zn2SnS4", "space_group": "I-42m", "property": "Seebeck coefficient against doping and temperature", "of": {"carriers": "holes"}, "method": {"name": "Boltzmann equation at a constant relaxation time, on HSE06's bands with spin–orbit coupling, as our own script fitted them to its levels and r²SCAN's", "program": "The DFT code and BoltzTraP2 26.3.1", "known_error": "In our only tests with gaps over 1 eV in r²SCAN, on three oxides and TiCoSb, whose gaps reach 2.2 eV, it fell short of all 14 measured coefficients, typically by a third."}, "notes": ["BoltzTraP2 interpolated the bands from 181 k-points that symmetry leaves distinct, and misses further points near the edges by about 1 meV.", "Each mass is that of one parabolic band with as many holes and the same conductivity or Seebeck coefficient.", "The values without an axis are for grains of all orientations side by side.", "While one sign of carrier conducts, the coefficient depends on how the relaxation time changes with energy, and not on its length. The second set of values has scattering in proportion to the density of states, which in doped crystals missed measurements by more, nearly always falling short, and sometimes had the wrong sign.", "Doping only moves the Fermi level in the static crystal's bands, which is crude at 10²¹ per cm³. Phonon drag and polarons are left out, and whether the crystal can be so doped or so heated isn't calculated.", "The remaining notes are on the crystal's structure and ground state.", "The gap in r²SCAN is typically 20 to 30% too narrow, by our tests."], "caution": "Some of these results are doubtful; see the notes after them.", "values": {"net_doping_per_cm3": [1e+18, 1e+19, 1e+20, 1e+21], "seebeck_coefficient_microvolt_per_K": {"300 K": [594, 399, 218, 83], "600 K": [710, 512, 318, 145], "900 K": [768, 569, 372, 186]}, "seebeck_coefficient_with_scattering_by_density_of_states_microvolt_per_K": {"300 K": [469, 279, 132, 47], "600 K": [614, 417, 231, 86], "900 K": [685, 487, 293, 122]}, "seebeck_coefficient_by_axis_microvolt_per_K": {"a": {"300 K": [597, 400, 219, 83], "600 K": [710, 512, 317, 144], "900 K": [766, 568, 371, 184]}, "c": {"300 K": [590, 395, 218, 84], "600 K": [710, 512, 318, 147], "900 K": [770, 572, 375, 189]}}, "conductivity_over_relaxation_time_1e18_per_ohm_m_s": {"300 K": [0.028, 0.28, 2.8, 27], "600 K": [0.027, 0.27, 2.7, 25], "900 K": [0.025, 0.25, 2.5, 23]}, "conductivity_over_relaxation_time_by_axis_1e18_per_ohm_m_s": {"a": {"300 K": [0.028, 0.28, 2.8, 27], "600 K": [0.027, 0.27, 2.7, 25], "900 K": [0.024, 0.24, 2.4, 23]}, "c": {"300 K": [0.029, 0.29, 2.8, 27], "600 K": [0.027, 0.27, 2.7, 26], "900 K": [0.025, 0.25, 2.5, 24]}}, "fermi_level_below_the_valence_band_top_eV": {"300 K": [-0.1, -0.04, 0.03, 0.16], "600 K": [-0.27, -0.15, -0.03, 0.14], "900 K": [-0.47, -0.29, -0.11, 0.1]}, "conductivity_mass_in_electron_masses": {"300 K": [0.99, 1.0, 1.0, 1.0], "600 K": [1.0, 1.0, 1.1, 1.1], "900 K": [1.1, 1.1, 1.1, 1.2]}, "seebeck_mass_in_electron_masses": {"300 K": [2.2, 2.2, 2.4, 2.9], "600 K": [2.7, 2.7, 2.7, 2.9], "900 K": [2.8, 2.8, 2.8, 2.8]}, "highest_power_factor_over_relaxation_time_1e10_W_per_m_K2_s": {"300 K": 19, "600 K": 53, "900 K": 80}, "doping_at_that_power_factor_per_cm3": {"300 K": 7e+20, "600 K": 1e+21, "900 K": 1e+21}, "seebeck_coefficient_at_that_power_factor_microvolt_per_K": {"300 K": 103, "600 K": 145, "900 K": 186}, "gap_of_these_bands_eV": 2.81}, "structure": {"cell": {"a": 5.428, "c": 10.711}, "sites": [["Zn", "4d", 0, 0.5, 0.25], ["Sn", "2a", 0, 0, 0], ["S", "8i", 0.2385, 0.2385, 0.3752]], "relaxed_in": "r²SCAN", "starting_structure": "a calculated one, made by putting other elements into a structure from the Materials Project or the Crystallography Open Database and relaxing it with the learned potential PET-OMat"}, "ground_state": {"method": "r²SCAN", "program": "dft", "energy_above_hull_meV_per_atom": 42, "magnetic_order": "none"}, "notes_on_the_results": {"notes": ["The bands are r²SCAN's, corrected by a fit to HSE06's own levels at 56 k-points. Near the edges the fit misses a point that is left out of it by about 4 meV, on average.", "The bands have a gap of 2.81 eV, against a gap of 2.17 eV in r²SCAN with spin–orbit coupling.", "Within 0.3 eV of their top, the valence bands have maxima at Γ (one valley), at Γ (one valley, 0.03 eV lower) and at Γ (one valley, 0.10 eV lower).", "The highest power factor is sought among the dopings of 10¹⁷ to 10²¹ per cm³ that give the coefficient the carriers' own sign, and leave the Fermi level within 0.5 eV of the gap. At 600 and 900 K it is still rising at one of those limits."]}, "run_times": {"this_property": ["r²SCAN+SOC single point with band energies, 3 runs (7 atoms, 75 k-points): from 11 s (bands at 30 k-points) to 18 s (bands at 96 k-points) on 16 vCPUs (Intel Xeon), summing to 47 s.", "r²SCAN+SOC single point with band energies (7 atoms, 75 k-points, bands at 8 k-points): 22 s on 4 vCPUs (Intel Xeon).", "Gaussian-process model of a hybrid's correction to the bands, 3 runs: 1 s each on 4 vCPUs (AMD EPYC), summing to 3 s.", "HSE06+SOC single point with band energies, 2 runs (7 atoms, 32 k-points, light settings): 97 s (bands at 20 k-points) and 2.1 min (bands at 28 k-points) on 16 vCPUs (Intel Xeon).", "BoltzTraP2, band interpolation and Boltzmann transport (7 atoms, 12 bands, 181 irreducible k-points): 5 s on 4 vCPUs (AMD EPYC).", "BoltzTraP2, band interpolation and search for valleys (7 atoms, 12 bands, 181 irreducible k-points): 3 s on 4 vCPUs (AMD EPYC).", "Together these used 75 vCPU-minutes."]}}